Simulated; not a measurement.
{"formula": "SrCu2In", "space_group": "R-3m", "property": "electric field gradients and quadrupole couplings", "method": {"name": "r²SCAN", "program": "dft", "known_error": "In our tests on 74 crystals, 83 quadrupole couplings of various elements lay typically 10% from the measured ones, and within 25% four times in five, though small ones can be far off."}, "notes": ["The gradients are for atoms at rest. Vzz is the tensor's principal value of largest size. A coupling is the size of eQVzz/h, for the isotope's tabulated quadrupole moment Q (Stone, IAEA, INDC(NDS)-0833, 2021).", "Spin–orbit coupling is left out, which can move the gradients at and beside In. In our tests it moved some heavy elements' by next to nothing, and Bi's in Bi₂Se₃ by over half."], "caution": "Some of these results are doubtful; see the notes after them.", "structure": {"cell": {"a": 4.479, "c": 15.998}, "sites": [["Sr", "3a", 0, 0, 0], ["Cu", "6c", 0, 0, 0.1894], ["In", "3b", 0, 0, 0.5]], "relaxed_in": "r²SCAN", "starting_structure": "a calculated one from the Alexandria database"}, "values": {"sites": {"Sr": {"Vzz_1e21_V_per_m2": -5.82, "asymmetry": 0.0, "isotope": "87Sr", "quadrupole_coupling_size_MHz": 42.9, "highest_NQR_line_MHz": 7.15}, "Cu": {"Vzz_1e21_V_per_m2": 5.84, "asymmetry": 0.0, "Vzz_axis": "along c", "isotope": "63Cu", "quadrupole_coupling_size_MHz": 31.1, "highest_NQR_line_MHz": 15.5}, "In": {"Vzz_1e21_V_per_m2": 15.0, "asymmetry": 0.0, "isotope": "115In", "quadrupole_coupling_size_MHz": 281, "highest_NQR_line_MHz": 46.8}}}, "ground_state": {"method": "r²SCAN", "program": "dft", "energy_above_hull_meV_per_atom": 72, "magnetic_order": "none"}, "notes_on_the_results": {"notes": ["By Löwdin's projections, Cu's d orbitals hold 9.77 electrons, and dxy + dx²−y² − (dxz + dyz)/2 − dz² is −0.04, with z along the axis of Vzz. These counts move charge from anions to cations, so they compare only between sites with like neighbours, and to about 0.03 electron. A positive imbalance makes Vzz more positive, but uneven p orbitals, which aren't counted, often outweigh it.", "At Sr and In, a coarser mesh of k-points may change the gradient by up to a quarter, or by 0.04 × 10²¹ V/m² where it is small."]}, "run_times": {"this_property": ["r²SCAN single point with electric field gradients, 2 runs (4 atoms): 13 s (5,324 k-points) and 19 s (12,800 k-points) on 16 vCPUs (AMD EPYC).", "r²SCAN single point (4 atoms, 2,560 k-points): 24 s on 4 vCPUs (AMD EPYC).", "Together these used 10 vCPU-minutes."]}}